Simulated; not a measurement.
{"formula": "Zr4GeP", "space_group": "P4/mcc", "property": "electric field gradients and quadrupole couplings", "method": {"name": "r²SCAN", "program": "dft", "known_error": "In our tests on 74 crystals, 83 quadrupole couplings of various elements lay typically 10% from the measured ones, and within 25% four times in five, though small ones can be far off."}, "notes": ["The gradients are for atoms at rest. Vzz is the tensor's principal value of largest size. A coupling is the size of eQVzz/h, for the isotope's tabulated quadrupole moment Q (Stone, IAEA, INDC(NDS)-0833, 2021)."], "caution": "Some of these results are doubtful; see the notes after them.", "values": {"sites": {"Zr": {"Vzz_1e21_V_per_m2": 1.36, "asymmetry": 0.97, "isotope": "91Zr", "quadrupole_coupling_size_MHz": 5.8, "highest_NQR_line_MHz": 1.54}, "Ge": {"Vzz_1e21_V_per_m2": 13.2, "asymmetry": 0.0, "Vzz_axis": "along c (towards a neighbouring Ge)", "isotope": "73Ge", "quadrupole_coupling_size_MHz": 62.7, "highest_NQR_line_MHz": 10.5}, "P": {"Vzz_1e21_V_per_m2": 7.57, "asymmetry": 0.0}}}, "structure": {"cell": {"a": 6.541, "c": 5.394}, "sites": [["Zr", "8m", 0.1644, 0.3465, 0], ["Ge", "2a", 0, 0, 0.25], ["P", "2c", 0.5, 0.5, 0.25]], "relaxed_in": "r²SCAN", "starting_structure": "a calculated one from the Alexandria database"}, "ground_state": {"method": "r²SCAN", "program": "dft", "energy_above_hull_meV_per_atom": 16, "magnetic_order": "none"}, "notes_on_the_results": {"notes": ["By Löwdin's projections, Ge's p orbital along the axis of Vzz holds 0.85 electrons, and the two across it 1.15 each on average. These counts move charge from anions to cations, so they compare only between sites with like neighbours, and to about 0.03 electron. In our tests such counts followed large changes of a gradient, but not always those of about 10%.", "At Zr and P, a coarser mesh of k-points may change the gradient by up to a quarter, or by 0.04 × 10²¹ V/m² where it is small.", "Where the asymmetry is near 1, Vzz's sign and axis say little."]}, "run_times": {"this_property": ["r²SCAN single point with electric field gradients (12 atoms, 784 k-points): 9 s on 16 vCPUs (AMD EPYC).", "r²SCAN single point with electric field gradients (12 atoms, 384 k-points): 19 s on 4 vCPUs (AMD EPYC).", "r²SCAN single point (12 atoms, 384 k-points): 31 s on 4 vCPUs (AMD EPYC).", "Together these used 5.7 vCPU-minutes."]}}